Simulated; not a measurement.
{"material": "amorphous Si₆₉Ca₂₆Y₅ oxynitride with 64% N", "family": "silicate glasses and oxynitrides", "design": {"base": "Si", "second": "Ca", "second_percent": 26, "third": "Y", "third_percent": 5, "fourth": null, "fourth_percent": 0, "nitrogen": 64}, "nominal_atomic_percent": {"Ca": 11.31, "N": 36.16, "O": 20.34, "Si": 30.01, "Y": 2.17}, "method": "One cell of this glass, which learned potentials quenched from the melt and DFT then relaxed. One cell's values scatter about the glass's. Springs kept the hot anions from pairing. So fast a quench leaves more disorder than a real glass has, and the composition may really crystallise or unmix. VASP then calculated the cells in r²SCAN+rVV10 at one k-point, without spin. A cell counts as relaxed if no force is over 0.15 eV/Å. A learned potential proposes how the ions follow a strain or a field, and directions in which it slides are pinned. That can leave one cell's modulus a fifth too high. The moduli are Voigt's averages, an upper bound. Neighbours are counted within 1.32 times the cation's usual distance to its three nearest anions, and their means are over the cations. The mean bond length averages each kind of bond's median. The formation energy is from the elements' crystals and molecules, whose runs had their own cutoff and k-meshes, with no correction. The electrons' responses are plain r²SCAN's. The spectrum is of independent electrons on a finer mesh, with the empty bands raised by HSE06's shift. Tauc's line is fitted where α is 30,000 to 200,000 per cm, and no gap is given where it ends well below the cells' lowest transitions. The index is at 633 nm, from ε∞ in a finite field, with that spectrum's dispersion.", "check_against_measurements": {"summary": "Against measurements on dense films and bulk glasses of oxides and oxynitrides, this method's mean error, and its root-mean-square error in a change, were: density 1% low and 5% (45 cases); Young's modulus 18% low and 21% (29 cases); index 1% high and 3% (34 cases); dielectric constant κ 3% low and 37% (76 cases); Tauc gap 13% low and 23% (31 cases, and 1 with no value). Over amorphous materials of all sorts, they were 1% high and 2% for 50 bond lengths, and 1% high and 13% for 53 coordination numbers. No formation energy or thermal conductivity was compared.", "properties": {"density": {"bar": "met", "least_change_taken_as_resolved": "12%"}, "Young's modulus": {"bar": "missed, with an error in a change of 21% (23% among films), against a bar of 11% and 64% for predicting no change", "least_change_taken_as_resolved": "26%"}, "refractive index": {"bar": "missed, with an error in a change of 4.1% among films, against a bar of 3.5% and 19% for predicting no change", "least_change_taken_as_resolved": "7%"}, "dielectric constant κ": {"bar": "missed, with an error in a change of 37% (45% among films), against a bar of 15% and 90% for predicting no change", "least_change_taken_as_resolved": "45%"}, "Tauc gap": {"bar": "missed, with an error in a change of 23%, against a bar of 9% and 39% for predicting no change", "least_change_taken_as_resolved": "26%"}, "mean bond length": {"bar": "missed, with an error in a change of 2.7% among films, against a bar of 2% and 22% for predicting no change", "least_change_taken_as_resolved": "4%"}, "mean coordination number": {"bar": "missed, with an error in a change of 13% (15% among films), against a bar of 10% and 69% for predicting no change", "least_change_taken_as_resolved": "17%"}}}, "atoms_in_the_cell": {"Ca": 11, "N": 36, "O": 20, "Si": 30, "Y": 2}, "density_g_per_cm3": 2.98, "youngs_modulus_gpa": 130.652, "mean_coordination": 4.651, "mean_bond_length_angstrom": 2.028, "formation_energy_ev_per_atom": -1.886, "static_dielectric_constant": 9.71, "refractive_index": 1.897, "tauc_gap_ev": 4.713, "bulk_modulus_gpa": 87.735, "shear_modulus_gpa": 52.185, "electronic_dielectric_constant": 3.496, "hse06_gap_between_levels_at_gamma_ev": 3.988, "failures": [], "structure_from_the_learned_potential": {"cubic_cell_side_angstrom": 10.859, "positions_angstrom": {"Ca": [[2.238, 0.588, 3.942], [4.724, 2.654, 2.004], [6.101, 9.302, 6.037], [5.875, 10.299, 2.656], [7.729, 1.597, 5.875], [9.756, 5.656, 9.859], [2.016, 4.158, 4.775], [9.796, 0.755, 1.543], [1.217, 3.002, 0.71], [6.932, 3.807, 10.319], [1.436, 7.563, 4.365]], "N": [[4.391, 9.937, 7.812], [9.822, 2.226, 7.832], [8.184, 7.894, 4.043], [3.73, 1.935, 8.108], [2.593, 0.09, 6.366], [6.798, 8.341, 1.175], [5.394, 8.271, 3.691], [8.182, 5.526, 5.306], [8.371, 10.206, 5.778], [3.419, 8.31, 5.586], [5.373, 1.952, 10.531], [6.752, 6.07, 2.836], [9.491, 5.095, 7.615], [8.871, 1.748, 3.511], [10.288, 9.919, 7.751], [5.238, 7.752, 9.56], [6.735, 5.558, 7.812], [2.981, 3.593, 9.75], [7.34, 0.795, 1.379], [5.752, 6.503, 5.542], [8.415, 7.743, 6.872], [7.099, 3.482, 1.855], [3.61, 9.317, 10.726], [0.012, 0.883, 5.462], [4.357, 7.027, 1.534], [5.34, 0.811, 5.89], [6.167, 10.177, 10.015], [1.461, 10.137, 1.668], [3.455, 5.983, 4.069], [3.293, 4.418, 1.506], [2.675, 6.464, 10.465], [10.062, 3.489, 5.312], [5.879, 3.52, 5.732], [10.495, 7.568, 8.817], [5.166, 5.216, 10.274], [4.261, 5.05, 7.596]], "O": [[0.242, 7.611, 0.706], [8.265, 5.78, 0.735], [6.16, 1.714, 3.636], [1.805, 6.538, 2.219], [0.2, 5.81, 4.665], [7.921, 1.354, 9.624], [3.868, 0.333, 2.067], [9.088, 3.593, 10.112], [10.611, 1.532, 10.389], [2.778, 1.063, 10.674], [8.056, 8.333, 9.474], [0.89, 9.671, 10.004], [10.499, 8.942, 5.234], [9.724, 9.52, 1.096], [0.527, 5.031, 0.368], [1.999, 8.652, 7.853], [9.236, 4.983, 2.96], [0.703, 2.302, 3.236], [1.912, 3.496, 7.046], [3.686, 2.463, 4.249]], "Si": [[4.409, 7.255, 4.71], [9.654, 5.039, 4.553], [2.912, 10.586, 0.883], [5.35, 5.923, 8.794], [7.112, 6.576, 4.432], [10.063, 10.399, 6.072], [3.584, 4.901, 10.735], [7.49, 2.022, 2.585], [5.632, 4.989, 6.46], [8.845, 8.584, 5.381], [3.344, 5.888, 2.405], [5.153, 2.245, 4.948], [6.745, 8.598, 10.382], [5.83, 7.425, 2.267], [3.915, 7.597, 0.005], [0.414, 9.28, 0.656], [8.232, 5.99, 6.969], [3.235, 3.688, 7.997], [4.114, 0.648, 7.022], [6.693, 0.855, 10.654], [9.388, 2.157, 9.513], [10.319, 2.055, 4.308], [3.866, 2.036, 9.84], [4.716, 9.512, 9.395], [1.313, 6.367, 0.665], [0.602, 8.881, 8.604], [7.809, 4.949, 2.073], [9.198, 8.435, 8.249], [9.872, 3.652, 6.999], [3.021, 9.335, 6.803]], "Y": [[8.847, 7.647, 1.871], [1.1, 1.341, 7.576]]}}, "structure_relaxed_by_dft": {"cubic_cell_side_angstrom": 10.839, "positions_angstrom": {"Ca": [[2.252, 0.585, 3.969], [4.739, 2.587, 1.998], [6.086, 9.258, 6.1], [5.954, 10.284, 2.813], [7.771, 1.61, 5.803], [9.739, 5.612, 9.829], [1.974, 4.114, 4.736], [9.572, 0.825, 1.18], [1.259, 2.99, 0.722], [6.941, 3.823, 10.291], [1.418, 7.562, 4.324]], "N": [[4.377, 9.905, 7.793], [9.639, 2.22, 7.676], [8.141, 7.895, 4.03], [3.69, 1.929, 8.09], [2.537, 0.077, 6.397], [6.769, 8.354, 1.201], [5.361, 8.239, 3.717], [8.159, 5.541, 5.288], [8.352, 10.201, 5.75], [3.374, 8.273, 5.604], [5.419, 1.979, 10.43], [6.707, 6.065, 2.823], [9.497, 5.105, 7.571], [8.95, 1.724, 3.35], [10.281, 9.911, 7.731], [5.216, 7.731, 9.559], [6.727, 5.555, 7.817], [2.969, 3.587, 9.739], [7.224, 0.787, 1.401], [5.723, 6.48, 5.547], [8.386, 7.751, 6.867], [7.084, 3.476, 1.827], [3.605, 9.305, 10.713], [0.007, 0.9, 5.422], [4.323, 7.018, 1.546], [5.31, 0.784, 5.875], [6.16, 10.15, 9.969], [1.536, 10.105, 1.726], [3.432, 5.956, 4.082], [3.31, 4.383, 1.514], [2.659, 6.439, 10.451], [9.993, 3.494, 5.223], [5.907, 3.497, 5.781], [10.461, 7.561, 8.837], [5.16, 5.19, 10.263], [4.241, 5.031, 7.596]], "O": [[0.242, 7.61, 0.749], [8.201, 5.775, 0.68], [6.229, 1.739, 3.694], [1.794, 6.48, 2.222], [0.183, 5.82, 4.625], [8.065, 1.207, 9.743], [3.963, 0.293, 2.11], [9.112, 3.513, 10.115], [10.799, 1.558, 9.999], [2.845, 1.087, 10.741], [8.044, 8.313, 9.488], [0.856, 9.673, 10.044], [10.474, 8.928, 5.205], [9.742, 9.542, 1.196], [0.509, 5.005, 0.375], [2.0, 8.634, 7.919], [9.189, 5.039, 2.913], [0.82, 2.387, 3.278], [1.833, 3.486, 7.061], [3.714, 2.468, 4.251]], "Si": [[4.372, 7.228, 4.733], [9.617, 5.058, 4.505], [2.974, 10.557, 0.935], [5.33, 5.907, 8.79], [7.068, 6.573, 4.423], [10.049, 10.395, 6.036], [3.582, 4.886, 10.727], [7.495, 2.03, 2.57], [5.617, 4.974, 6.474], [8.817, 8.579, 5.36], [3.34, 5.851, 2.419], [5.166, 2.244, 4.976], [6.721, 8.578, 10.383], [5.789, 7.428, 2.272], [3.882, 7.588, 0.017], [0.45, 9.28, 0.738], [8.216, 5.99, 6.955], [3.182, 3.682, 7.986], [4.072, 0.635, 7.005], [6.666, 0.828, 10.633], [9.399, 2.14, 9.367], [10.342, 2.055, 4.233], [3.875, 2.046, 9.815], [4.7, 9.488, 9.377], [1.296, 6.347, 0.669], [0.587, 8.877, 8.638], [7.758, 4.961, 2.041], [9.173, 8.43, 8.247], [9.827, 3.671, 6.906], [2.979, 9.3, 6.819]], "Y": [[8.829, 7.638, 1.872], [1.019, 1.317, 7.669]]}}, "run_times": ["melt and quench on the learned potential PET-MAD-S 1.6 (with VASP's single points, to correct its pressure), 6 runs (99 to 103 atoms): 5,212 to 8,618 s each on 4 vCPUs (AMD EPYC).", "r²SCAN+rVV10 relaxation in VASP, 6 runs (99 to 103 atoms): 222 to 782 s each on 16 vCPUs (AMD EPYC, Intel Xeon).", "r²SCAN response to a field in VASP, 4 runs (99 to 101 atoms): 1,284 to 1,947 s each on 16 vCPUs (AMD EPYC).", "r²SCAN+rVV10 force constants in VASP, 4 runs (99 to 101 atoms): 500 to 549 s each on 16 vCPUs (AMD EPYC, Intel Xeon).", "r²SCAN+rVV10 elastic constants in VASP, 6 runs (99 to 103 atoms): 742 to 1,231 s each on 16 vCPUs (AMD EPYC, Intel Xeon).", "HSE06 levels in VASP, 4 runs (99 to 101 atoms): 105 to 295 s each on 16 vCPUs (AMD EPYC, Intel Xeon).", "r²SCAN optical spectrum in VASP, 4 runs (99 to 101 atoms): 428 to 712 s each on 16 vCPUs (AMD EPYC, Intel Xeon)."]}